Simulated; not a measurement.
{"formula": "HfP2O6F2", "space_group": "P-3m1", "property": "dielectric response", "method": {"name": "r²SCAN perturbation theory for the field, and r²SCAN+rVV10 finite displacements for the vibrations, at 0 K", "program": "dft", "known_error": "In our tests against measurements, in r²SCAN, electronic permittivities under 5, in transition metals' compounds, were typically 10% off (4 crystals), and static ones under 20 were 4% off (85, mostly measured at room temperature)."}, "notes": ["The indices and the reflectance, at normal incidence, hold well below the gap and above the vibrations, and the polarisability is by Clausius and Mossotti's relation. A single permittivity is a mean over directions, and the single index and the reflectance follow from the mean electronic permittivity. The principal indices are listed lowest first, and the birefringence is their spread.", "Tensors have x along a and y in the plane of a and b, and a Born tensor is that of the atom at its site's listed position, with a row for each direction of the field.", "The listed frequencies are harmonic, at Γ and transverse, with each degenerate set given once. Stability away from Γ wasn't calculated.", "The values leave out spin–orbit coupling.", "The remaining notes are on the crystal's structure and ground state.", "The gap in r²SCAN+rVV10 is typically 20 to 30% too narrow, by our tests."], "caution": "Some of these results are doubtful; see the notes after them.", "structure": {"cell": {"a": 5.431, "c": 5.721}, "sites": [["Hf", "1a", 0, 0, 0], ["P", "2d", "1/3", "2/3", 0.275], ["O", "6i", 0.1788, 0.8212, 0.2051], ["F", "2d", "1/3", "2/3", 0.5456]], "relaxed_in": "r²SCAN+rVV10", "starting_structure": "a calculated one from the Open Quantum Materials Database"}, "values": {"static_permittivity": 6.7, "electronic_permittivity": 2.64, "ionic_permittivity": 4.06, "refractive_index": 1.62, "principal_refractive_indices": [1.539, 1.665, 1.665], "birefringence": 0.126, "reflectance_below_the_gap": 0.057, "electronic_polarisability_Å3_per_formula_unit": 12.3, "static_permittivity_tensor": [[7.84, 0, 0], [0, 7.84, 0], [0, 0, 4.42]], "electronic_permittivity_tensor": [[2.77, 0, 0], [0, 2.77, 0], [0, 0, 2.37]], "born_charges_e": [{"site": "Hf", "mean": 5.45, "tensor": [[5.98, 0, 0], [0, 5.98, 0], [0, 0, 4.39]]}, {"site": "P", "mean": 4.09, "tensor": [[4.44, 0, 0], [0, 4.44, 0], [0, 0, 3.37]]}, {"site": "O", "mean": -1.95, "tensor": [[-2.82, 0.98, -0.91], [0.98, -1.69, 0.53], [-0.7, 0.4, -1.33]]}, {"site": "F", "mean": -0.97, "tensor": [[-0.67, 0, 0], [0, -0.67, 0], [0, 0, -1.57]]}], "infrared_active_frequencies_cm-1": [171, 210, 260, 369, 475, 580, 896, 1093, 1114], "permittivity_that_each_adds": [0.01, 2.54, 0.36, 0.18, 0.16, 0.01, 0.08, 0.08, 0.63], "other_optical_frequencies_cm-1": [8, 64, 170, 207, 254, 403, 516, 583, 897, 1122, 1165], "highest_polar_longitudinal_frequency_cm-1": 1298}, "ground_state": {"method": "r²SCAN+rVV10", "program": "dft", "energy_above_hull_meV_per_atom": 0, "magnetic_order": "none"}, "notes_on_the_results": {"notes": ["Of the 4.06 that the ions add to the mean permittivity, 2.54 comes from the vibration at 210 cm⁻¹ (kinetic energy 48% Hf, 28% O and 19% F), 0.63 from that at 1114 cm⁻¹ (60% O and 40% P) and 0.36 from that at 260 cm⁻¹ (52% Hf, 23% O, 13% F and 12% P). The polar vibrations' mean frequency, weighted by what each adds and taken over inverse squares, is 248 cm⁻¹.", "The lowest optical vibration's kinetic energy is 79% O and 14% F, and the highest one's 90% O.", "The lowest frequency is too near zero to tell whether the crystal would distort, since for such a vibration a real one under 20 cm⁻¹ can't be told from an imaginary one.", "The structure's symmetry forbids piezoelectricity."]}, "run_times": {"this_property": ["r²SCAN+rVV10 finite-difference Γ-point phonons with their ground state (11 atoms, 72 k-points): 35 s on 16 vCPUs (Intel Xeon).", "r²SCAN DFPT permittivity and Born charges with their ground state (11 atoms, 72 k-points, further k-points of its own for the field's response): 7 s on 16 vCPUs (AMD EPYC).", "Together these used 11 vCPU-minutes."]}}